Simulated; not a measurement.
{"series": "one dangling bond's passivants (at H196, a dangling bond on O, backed by three Hf) in a stack of amorphous HfO₂ on monolayer MoS₂, by the passivant", "what_changes": "the passivant", "about": "These values are gathered from the members' own records, and the series may have further members that aren't given here. A pair of members is compared in the methods that have both. The methods disagree on it if two put it in opposite orders, each by more than any stated margin, and it's otherwise too close to tell if one is within that margin. Signs are counted likewise. A percentage is null where the mean size is within the margin. Agreement between methods doesn't show that they're right.", "quantities": [{"quantity": "the energy that passivation takes up, in eV, with atoms exchanged with their elements and the Fermi level at mid-gap in monolayer MoS₂", "methods_and_checks": ["Plane-wave PAW DFT, with waves that fade out about a cutoff of 510 eV and end at 561, the one k-point (¼, ¼, ¼) and 0.01 eV of Gaussian smearing. The meta-GGA r²SCAN and the screened hybrid HSE06 each relaxed all the atoms, at a fixed lattice. In this stack r²SCAN has rVV10 and HSE06 has D3(BJ), and the others have no dispersion. In the model that corrects for periodic images, the sheet has its bulk crystal's permittivities over one layer's spacing, and a further 0.6 Å of vacuum, with smoothed edges, parts it from the insulator on each side. That width was fitted to the far atoms' potentials in 58 charged states of such stacks with glasses, and in five with h-BN. The learned potential PET-MAD proposed the forms. Each defect is in its lowest held charge, and a group such as OH is whole unless a note says otherwise. A layer's band edges are calculated apart, in the same functional on a k-mesh, and lined up by the potential at its inner atoms. They are the bulk material's, and lack a thin layer's confinement, though a monolayer's are those of the lone sheet. A crystal's have r²SCAN's shift from spin–orbit coupling, which nothing else has, and a glass's lie in the tails of its bands. Against 10 measured activation energies of H₂'s reaction with dangling bonds and of the H's loss, with zero-point terms, HSE06 was 0.35 eV off on average (16% of their size). That missed our marks, but beat predicting no change between like cases. The others' mean misses were: HISS 0.36 eV (17%), r²SCAN 0.39 eV (18%). At the Si and Ge of a channel, its barriers counted from H₂ in the gas were on average 0.33 eV too low (21%), and its energies to free an H atom 0.48 eV too high (18%). Some of the measured barriers count from H₂ dissolved in the oxide, which could move that first error by 0.1 eV (6%) either way. Those are all in Si, SiGe, SiC or SiO₂, and no other material's, passivant's or step's energy was checked. r²SCAN's anharmonic X–H stretches were on average 2.6% from 12 measured ones, some of them on free surfaces. That failed our check, as it did no better between like cases than predicting no change. Against 10 measured levels of dangling bonds at Si and SiC under SiO₂, HSE06 was 0.58 eV off on average (28% of the gap). That failed our check, as it did no better between like cases than predicting no change. On Si its +1/0 levels were on average 0.31 eV too low (28%), and its 0/−1 levels 0.13 eV too high (12%). On SiC those of a C adatom over a second-layer C, which may not be the measured centre, were 2.01 eV too high (62%). Against 46 measured levels of main-group defects in bulk crystals, placed in the middle of such stacks' channels, HSE06 gave a value for 43, and was 0.13 eV off on average (7% of the gap). That missed our marks, but beat predicting no change between like cases. Against 24 measured levels of transition metals placed likewise, HSE06 was 0.18 eV off on average (13% of the gap). That passed our check. Against 9 measured levels in insulators, which are less surely assigned, HSE06 gave a value for 7, and was 0.54 eV off on average (8% of the insulator's calculated gap), mostly too low. That missed our marks, but beat predicting no change between like cases. Against 36 measured valence offsets at insulators, HSE06 was 0.73 eV off on average (36% of their size), mostly too low. That missed our marks, but beat predicting no change between like cases. HSE06's isotropic hyperfine couplings were a median of 22% from 9 measured ones. That missed our marks, but beat predicting no change between like cases."], "members": [{"member": "Cl in place of the O", "note": "At mid-gap HSE06 has the charge −1 when bare, and 0 with the passivant. Bare: In HSE06's charge +1 every held start rebonded, so that the defect left the site at which it was made, or spread into the glass. A level to a charge that stayed includes that rearrangement, which needn't be undone when the carrier returns.", "HSE06": -0.52, "HISS": -0.26, "r²SCAN": -0.07}, {"member": "F in place of the O", "note": "At mid-gap HSE06 has the charge −1 when bare, and 0 with the passivant. Bare: In HSE06's charge +1 every held start rebonded, so that the defect left the site at which it was made, or spread into the glass. A level to a charge that stayed includes that rearrangement, which needn't be undone when the carrier returns.", "HSE06": -2.9, "HISS": -3.16, "r²SCAN": -2.69}, {"member": "H", "note": "At mid-gap HSE06 has the charge −1 when bare, and 0 with the passivant. Bare: In HSE06's charge +1 every held start rebonded, so that the defect left the site at which it was made, or spread into the glass. A level to a charge that stayed includes that rearrangement, which needn't be undone when the carrier returns.", "HSE06": -2.04, "HISS": -2.16, "r²SCAN": -1.73}], "agreement": {"margin": 0.05, "all methods": {"on_each_member's_sign": {"agree": 3, "disagree": 0}, "on_each_pair's_order": {"agree": 3, "disagree": 0}}, "HISS against HSE06": {"on_each_member's_sign": {"agree": 3, "disagree": 0}, "on_each_pair's_order": {"agree": 3, "disagree": 0}, "mean_difference": -0.04, "mean_absolute_difference_as_percent_of_the_mean_size": 11.7, "mean_absolute_difference_in_changes_between_members_as_percent_of_their_mean_size": 21.8}, "r²SCAN against HSE06": {"on_each_member's_sign": {"agree": 3, "disagree": 0}, "on_each_pair's_order": {"agree": 3, "disagree": 0}, "mean_difference": 0.323, "mean_absolute_difference_as_percent_of_the_mean_size": 17.8, "mean_absolute_difference_in_changes_between_members_as_percent_of_their_mean_size": 10.1}}}]}